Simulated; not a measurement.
{"formula": "Ba2InGa", "space_group": "P4/mmm", "property": "magnetic ground state among collinear orders", "method": {"name": "r²SCAN", "program": "dft", "known_error": "On metals with no moment on V to Ni or in an f shell in our tests, it told rightly whether a magnet has a net moment or is an antiferromagnet in 4 of 7, gave moments to 7 of 18 that have no magnetic order, and made weak magnets' moments several times too large. Its competing phases and elements may have used any of our builds. Put on one zero, their energies agreed within 0.13 meV per atom in nine of ten, but about one magnetic run in fifty ended in another state."}, "notes": ["The moments are spins alone, and a site's is that within a sphere whose radius is about 0.4 of its atom's shortest bond.", "r²SCAN can give a metal moments that are too large, or that the real one lacks, and can choose the wrong order."], "caution": "Some of these results are doubtful; see the notes after them.", "structure": {"cell": {"a": 4.192, "c": 8.416}, "sites": [["Ba", "2g", 0, 0, 0.2612], ["In", "1c", 0.5, 0.5, 0], ["Ga", "1d", 0.5, 0.5, 0.5]], "relaxed_in": "r²SCAN", "starting_structure": "a calculated one from the Alexandria database"}, "values": {"magnetic_order": "antiferromagnetic", "kind_of_order_is_decided_in_this_method": true, "net_moment_μB_per_formula_unit": 0.0, "site_moments_μB": {"In": [0.42, -0.42], "Ga": [0.56, -0.56]}, "list_of_orders": [{"order": "the ground state's order (spins opposed in all of the In–In pairs at 4.17 Å)", "energy_meV_per_magnetic_atom": -36}, {"order": "parallel spins (no moment on In and 0.1 μB on Ga)", "energy_meV_per_magnetic_atom": -1.3}, {"order": "no moments", "energy_meV_per_magnetic_atom": 0}]}, "ground_state": {"method": "r²SCAN", "program": "dft", "energy_above_hull_meV_per_atom": 89}, "notes_on_the_results": {"notes": ["By their coarse meshes of k-points, the list's energies can be several meV off.", "Spins are opposed in all of the Ga–Ga pairs at 4.19 Å and in all of the In–In pairs at 4.19 Å. The spins form alternating (112) layers, 2.4 Å apart.", "This is the lowest state found from eight collinear starts. The list's distances and energies, per In or Ga atom, are from rougher runs with fewer k-points, on the structure relaxed from parallel spins. With the two compared states relaxed and with the full k-points, this state lies 30 meV per In or Ga atom below the state without moments."]}}